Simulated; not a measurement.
{"formula": "Ag2ZrTi2S6", "space_group": "P-31m", "property": "magnetic moments under pressure", "method": {"name": "r²SCAN, from cells of slightly less and more volume with the shape and atoms relaxed, at 0 K", "program": "dft", "known_error": "In our tests of r²SCAN on three strongly magnetic metals, the net moment's fall with pressure was within 12% of the measured one in two of them, but three times too small in YFe₂, and in 29 crystals whose d ln m/d ln V was 1 or more, another meta-GGA found no magnetic order in half, and typically differed by a factor of two in the rest."}, "notes": ["The remaining notes are on the crystal's structure and ground state.", "Without a U, r²SCAN can turn an insulating sulfide or selenide with moments into a metal, as r²SCAN did GaV₄S₈ in our tests, though most such metals had no gap in HSE06 either.", "r²SCAN can give a metal moments that are too large, or that the real one lacks, and can choose the wrong order."], "caution": "Some of these results are doubtful; see the notes after them.", "structure": {"cell": {"a": 6.201, "c": 6.463}, "sites": [["Ag", "2c", "1/3", "2/3", 0], ["Zr", "1b", 0, 0, 0.5], ["Ti", "2d", "1/3", "2/3", 0.5], ["S", "6k", 0.3394, 0, 0.2775]], "relaxed_in": "r²SCAN", "starting_structure": "a calculated one from the Alexandria database"}, "values": {"log_moment_slope_with_log_volume": 0.83, "hydrostatic_bulk_modulus_GPa": 70.3}, "ground_state": {"method": "r²SCAN", "program": "dft", "energy_above_hull_meV_per_atom": 62, "magnetic_order": "antiferromagnetic"}, "notes_on_the_results": {"notes": ["With 2% less and more volume (steps of 0.02 in ln V), and the shape and atoms relaxed, in the same magnetic order, the pressure changes by +1.48 and −1.33 GPa, which is a bulk modulus of 70.3 GPa. Each 1% of volume changes a by 0.27% and c by 0.45%.", "The integral of the spin density's size, which is 0.20 μB per atom, changes by −1.76% when squeezed and by +1.55% when stretched, so d ln m/d ln V is 0.83.", "Its elastic constants didn't settle whether the structure is mechanically stable, and these results are for it with its symmetry kept."]}, "run_times": {"this_property": ["r²SCAN relaxation in a fixed cell, 5 runs (22 atoms, 256 k-points, spin-polarised): from 25 s (1 step) to 89 s (3 steps) on 16 vCPUs, summing to 5.3 min."]}}